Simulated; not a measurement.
{"formula": "Hg5O4Br2", "space_group": "Ibam", "property": "relaxed structure and formation energy", "method": {"name": "r²SCAN", "program": "dft", "known_error": "On oxides and halides in our tests, it missed measured formation enthalpies by 0.07 eV per atom and volumes by 1% on average. Its competing phases and elements may have used any of our builds. Put on one zero, their energies agreed within 0.13 meV per atom in nine of ten, but about one magnetic run in fifty ended in another state."}, "notes": ["A learned potential took the relaxation's first steps, and DFT finished it. No distortion of lower symmetry was looked for, except any that an order of spins or orbitals brings, so the crystal may be unstable against one.", "The values with spin–orbit coupling rest on a further run, with no atom moved. All the others leave it out.", "The hull is built from a list of measured and predicted phases of these elements, in the same method. Most of those were relaxed by a learned potential and then loosely by DFT, which in a few left the potential's cell as it was.", "A label such as Hg1 counts that element's sites, in the structure's order.", "Our list of phases has no other structure of this formula, so none was compared."], "caution": "Some of these results are doubtful; see the notes after them.", "structure": {"cell": {"a": 6.247, "b": 12.058, "c": 11.678}, "sites": [["Hg", "4a", 0, 0, 0.25], ["Hg", "8g", 0, 0.3433, 0.25], ["Hg", "8j", 0.2148, 0.1421, 0], ["O", "16k", 0.2028, 0.1437, 0.178], ["Br", "8j", 0.2313, 0.3924, 0]], "relaxed_in": "r²SCAN", "before_relaxation": {"source": "a measured one from the Crystallography Open Database", "space_group": "Ibam", "cell": {"a": 6.185, "b": 11.888, "c": 11.746}, "sites": [["Hg", "4a", 0, 0, 0.25], ["Hg", "8g", 0, 0.335, 0.25], ["Hg", "8j", 0.2132, 0.1412, 0], ["O", "16k", 0.1987, 0.1391, 0.1746], ["Br", "8j", 0.2258, 0.3899, 0]]}}, "values": {"formation_energy_eV_per_atom": -0.453, "energy_above_hull_meV_per_atom": 0, "cohesive_energy_eV_per_atom": 1.94, "band_gap_eV": 0.4, "gap_is_direct": false, "least_direct_gap_eV": 0.45, "density_g_per_cm3": 9.26, "volume_Å3_per_atom": 19.99, "magnetic_order": "none", "formation_energy_with_spin_orbit_eV_per_atom": -0.451, "band_gap_with_spin_orbit_eV": 0.36, "least_direct_gap_with_spin_orbit_eV": 0.42, "dimensions_of_bonding": 3, "is_polar": false, "nearest_neighbours_Å": {"Hg–O": 2.04, "Hg–Br": 3.02}, "neighbours": {"Hg1": "4 O at 2.31 Å and 4 Br at 3.61 Å", "Hg2": "4 O (2 at 2.04 and 2 at 2.85 Å, the nearest two 171° apart) and 2 Br at 3.31 Å", "Hg3": "2 O at 2.08 Å (176° apart) and 4 Br at 3.02 to 3.25 Å", "O": "4 Hg (3 at 2.04 to 2.31 and 1 at 2.85 Å)", "Br": "8 Hg at 3.02 to 3.61 Å"}, "shortest_distances_of_other_pairs_Å": {"Hg–Hg": 3.42}, "lowest_mixture_of_other_formulas": [{"formula": "HgO", "space_group": "Pnma", "share_of_atoms": 0.727, "formation_energy_eV_per_atom": -0.403, "structure_is_from": "the Materials Project"}, {"formula": "HgBr2", "space_group": "Cmc2_1", "share_of_atoms": 0.273, "formation_energy_eV_per_atom": -0.57, "structure_is_from": "the Materials Project"}], "energy_above_that_mixture_meV_per_atom": -4}, "measured": ["Measured at an unlisted temperature: a = 6.185 Å, b = 11.888 Å and c = 11.746 Å (Arkiv foer Kemi 28, 279, 1968; COD 1542169). The relaxed volume is 1.9% larger. In the measured cell, the relaxed fractional coordinates put every atom within 0.10 Å of its measured place.", "Measured: volume 19.32 Å³/atom (diffraction)."], "notes_on_the_results": {"notes": ["With a gap as narrow as this crystal's, r²SCAN can put the wrong valley lowest, as it does in Ge.", "Through its 4 O and 4 Br, Hg1 shares faces with 4 Hg, edges with 8 Hg, and corners with 12 Hg. Through its 4 O and 2 Br, Hg2 shares edges with 9 Hg, and corners with 8 Hg (Hg–Br–Hg 103 to 169°). Through its 2 O and 4 Br, Hg3 shares faces with 2 Hg, edges with 8 Hg, and corners with 12 Hg (Hg–Br–Hg 103 to 176°).", "The formation energy is relative to solid Hg, O₂ molecules and solid Br₂.", "The relaxed crystal is itself among the listed phases, one from the Materials Project, and the Materials Project or the COD lists a sample in its space group.", "No moments survive from a start with parallel spins.", "The band gap is indirect, from a point near k = (0.5, 0, 0.33) to Γ. The least direct gap lies at Γ. Here k is in the reciprocal axes of the conventional cell.", "Spin–orbit coupling changes the gap by at most a third, and on average narrows the direct gaps by under a third of the least one, so the bands are taken not to be inverted by it. Its band edges weren't searched for again with spin–orbit coupling, so its gap with that may be too wide.", "In r²SCAN, a gap as narrow as this crystal's is often half the real one, or less."]}, "run_times": {"relaxation_and_ground_state": ["r²SCAN single point, 2 runs (22 atoms): 18 s (32 k-points) and 28 s (24 k-points, spin-polarised) on 4 vCPUs (AMD EPYC).", "r²SCAN single point (22 atoms, 192 k-points): 15 s on 16 vCPUs (AMD EPYC).", "r²SCAN relaxation, 2 runs (22 atoms): 13 s (96 k-points, 2 steps) and 14 s (45 k-points, 7 steps) on 16 vCPUs (AMD EPYC).", "r²SCAN single point with band energies, 2 runs (22 atoms, 72 k-points): 14 s (bands at 14 k-points) and 18 s (bands at 71 k-points) on 16 vCPUs (AMD EPYC).", "r²SCAN+SOC single point with band energies (22 atoms, 32 k-points, bands at 10 k-points): 25 s on 16 vCPUs (AMD EPYC).", "Together these used 29 vCPU-minutes."]}}